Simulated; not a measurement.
{"film": "amorphous La₂Hf₂O₇", "guest": "Fe", "method": "Plane-wave PAW DFT in our DFT code, at Γ, in fixed periodic cells with one added atom of the guest. Many starts were proposed by a learned potential, and r²SCAN found every structure here, with a cutoff of 330 eV, coarse grids and a held total spin. Energies are single points at those structures, with a free spin and the program's search for lower electronic states, in r²SCAN, r²SCAN+rVV10 and PBEsol at 570 eV, and in HSE06 and DD-PBE0 at 510 eV. (The cutoffs are smooth, and the program's warnings quote their upper ends, 10% higher.) Another method may prefer another site, spin or path than r²SCAN's. DD-PBE0 is PBE0 with 1/ε∞ of exact exchange, here 0.24. A full shell with a wide gap was tested for a magnetic state only in r²SCAN. There is no spin–orbit coupling, and no thermal or zero-point term. A cell's highest filled and lowest empty Kohn–Sham levels are given where they lie at the guest, shifted for its images, which can put them outside the gap.", "cells": "The film is modelled by 6 periodic cells, with no surface, which were chosen from 8 for a low energy and a wide gap. First the learned potential PET-MAD-S 1.6 quenched them from the melt at a median rate of about 80 K/ps, with springs to keep hot anions from pairing. r²SCAN, in an earlier build of our DFT code, then aged each by keeping whichever of over 100 local disturbances lowered it, and r²SCAN+rVV10 relaxed it to zero stress. This record uses 2 of them.", "check_against_measurements": "We found no measured energy of solution or charge level to check these against. Ten ions' bonds in silica, two silicate glasses and As₂Se₃ were a mean of 3.7% from those in X-ray absorption, and mostly too long, which missed our mark of 3%. The measured ions have compensating charges nearby, which these lack, and six are in a glass of another composition.", "known_errors": "Cells scatter by a median 0.14 eV, and in 10 trials another seed's first search moved the stablest energy by a mean of 0.15 eV (each about 6% of a typical one), and at worst by 0.65 eV. In cells four times as large, 9 energies at charge +1 moved by a mean of 0.02 eV (about 1%), 16 at +2 by 0.10 eV (2%), and 10 at higher charges by 0.25 eV (5%), and at worst by 0.53 eV. About a tenth of charged sites have a potential that is centred away from the guest, and can be further off. VASP's r²SCAN, at the same structures, differed from 21 energies of solution by a mean of 0.04 eV (1.5%). A search twice as hard found a site over 0.1 eV lower for 16 of 81 charges, and ended that much higher for 3. Real films have rarer and deeper sites, and other defects, than a few small cells do, and their density may differ.", "film_alone": {"atoms_in_a_cell": {"Hf": 20, "La": 20, "O": 70}, "density_g_per_cm3": 7.73, "r²SCAN_permittivity_at_Γ_as_a_median_of_three_cells": {"static": 21.91, "optical": 4.13}, "gap_at_Γ_eV": {"r²SCAN": 4.1, "r²SCAN+rVV10": 4.03, "PBEsol": 3.6, "HSE06": 5.19, "DD-PBE0": 5.84}}, "definitions": "An energy of solution is that of moving one atom from its own crystal (ferromagnetic bcc Fe, relaxed in each semilocal method on a dense mesh), or from the vacuum, to the lowest site found in a cell. Any electrons go to or from the middle of that method's gap. A real contact sets another Fermi level, and each eV higher adds the charge × 1 eV, so a negative energy needn't mean that the metal dissolves. A charge is the whole cell's, and needn't be the guest's oxidation state. Its images are corrected by Kumagai and Oba's scheme. Charges from −1 to +3 were tried. A learned potential relaxed over 100 starts in a cell, in its voids and its bonds, and at each charge r²SCAN relaxed the lowest few and some others. In cell 1 r²SCAN also started from low sites found there for Ir and Ru. In cell 2 r²SCAN also started from low sites found there for Mo, Ru and Ir. The guest replaces no atom, so a slow reaction with the film could end lower. A charge has values only if r²SCAN leaves no loose electron, hole or spin in the film in at least half of the cells, though the film's own bonds may take up or give a pair of electrons. A level under 0 or over the gap lies in a band. Two of the film's atoms count as bonded up to 0.33 Å over their covalent radii's sum, unless both are Si, Ge, B or P and they share two or more N, O or C neighbours. A bond is listed as broken or made only if their distance also changes by over 0.5 Å, and a metal's contacts with metals, Si or Ge aren't listed.", "stablest_charge_at_mid-gap": {"r²SCAN": "+2", "r²SCAN+rVV10": "+2", "PBEsol": "+2", "HSE06": "+2", "DD-PBE0": "+2"}, "its_mean_energy_of_solution_eV": {"from_its_crystal": {"r²SCAN": 0.24, "r²SCAN+rVV10": 0.05, "PBEsol": 0.99}, "from_the_free_atom": {"r²SCAN": -4.39, "r²SCAN+rVV10": -4.83, "PBEsol": -4.67, "HSE06": -4.03, "DD-PBE0": -4.07}}, "references'_moments_μB": {"the_free_atom": 4.0, "an_atom_of_its_crystal": {"r²SCAN": 2.6, "r²SCAN+rVV10": 2.6, "PBEsol": 2.1}}, "mean_charge_levels_over_the_valence_edge_eV": {"r²SCAN": {"+3/+2": 1.68, "+2/+1": 2.87, "+1/0": 3.46, "0/−1": 3.53}, "r²SCAN+rVV10": {"+3/+2": 1.68, "+2/+1": 2.86, "+1/0": 3.46, "0/−1": 3.52}, "PBEsol": {"+3/+2": 1.53, "+2/+1": 2.28, "+1/0": 2.81, "0/−1": 2.94}, "HSE06": {"+3/+2": 2.35, "+2/+1": 3.83, "+1/0": 4.38, "0/−1": 4.39}, "DD-PBE0": {"+3/+2": 2.67, "+2/+1": 4.14, "+1/0": 4.71, "0/−1": 4.72}}, "methods_agree_on": {"the_stablest_charge": true, "the_sign_from_its_crystal": true, "the_sign_from_the_free_atom": true}, "by_charge": {"−1": {"mean_from_its_crystal_eV": {"r²SCAN": 3.95, "r²SCAN+rVV10": 3.84, "PBEsol": 3.62}, "mean_from_the_free_atom_eV": {"r²SCAN": -0.68, "r²SCAN+rVV10": -1.04, "PBEsol": -2.04, "HSE06": 0.79, "DD-PBE0": 0.73}, "r²SCAN_lowest_sites": {"cell 1": {"from_its_crystal_eV": 4.06, "the_same_in_VASP_6.6.1_eV": 4.05, "charge_correction_in_that_eV": 0.06, "film's_bonds_changed": {"broken": {"La–O": 3}, "made": {"La–O": 1}}, "neighbours_Å": "O 1.87, O 1.91, O 2.23, O 2.39, La 2.81, La 3.26", "guest's_Bader_charge_e": 0.08, "cell's_moment_μB": 1.0, "guest's_Hirshfeld_moment_μB": 1.72, "highest_filled_level": {"over_the_film's_valence_edge_eV": 2.97, "share_on_the_guest": 0.39}, "atoms_within_3.6_Å_of_the_guest_xyz": "O 1.50 -0.72 -0.86; O -1.66 0.26 0.91; O -1.46 -0.58 -1.58; O -0.38 1.90 -1.40; Hf 2.43 0.01 0.94; Hf -0.55 0.05 2.65; Hf -2.27 1.30 -0.79; La -1.47 -2.39 0.02; La 0.33 0.07 -3.06; O 2.41 2.03 0.17; La 0.48 3.05 1.04; O 1.53 -0.32 2.88; O -1.11 -1.98 2.66"}, "cell 2": {"from_its_crystal_eV": 3.84, "charge_correction_in_that_eV": 0.01, "film's_bonds_changed": {"broken": {"Hf–O": 1, "La–O": 12}, "made": {"Hf–O": 3, "La–O": 11}}, "neighbours_Å": "O 1.78, O 1.81, La 2.82, La 2.99, La 3.55", "guest's_Bader_charge_e": 0.1, "cell's_moment_μB": 1.0, "guest's_Hirshfeld_moment_μB": 1.92, "highest_filled_level": {"over_the_film's_valence_edge_eV": 3.29, "share_on_the_guest": 0.22}, "atoms_within_3.6_Å_of_the_guest_xyz": "O -1.30 -0.34 1.17; O 1.00 0.90 -1.22; Hf -2.51 1.05 0.03; La 2.76 0.04 0.59; La 0.34 2.96 -0.04; La -0.99 -0.07 -2.82; O -2.73 -0.67 -1.12; O -1.71 2.00 -1.70; O 1.86 2.23 1.59; O -1.75 2.42 1.55; La -2.58 -2.29 0.75; La 1.58 -3.07 -0.82; O -0.02 -2.50 -2.53"}}}, "0": {"mean_from_its_crystal_eV": {"r²SCAN": 2.47, "r²SCAN+rVV10": 2.34, "PBEsol": 2.48}, "mean_from_the_free_atom_eV": {"r²SCAN": -2.15, "r²SCAN+rVV10": -2.54, "PBEsol": -3.18, "HSE06": -1.0, "DD-PBE0": -1.07}, "r²SCAN_lowest_sites": {"cell 1": {"from_its_crystal_eV": 2.54, "the_same_in_VASP_6.6.1_eV": 2.6, "film's_bonds_changed": {"broken": {"La–O": 4}, "made": {"La–O": 3}}, "neighbours_Å": "O 1.83, O 1.89, La 3.14", "guest's_Bader_charge_e": 0.26, "cell's_moment_μB": 2.0, "guest's_Hirshfeld_moment_μB": 2.24, "highest_filled_level": {"over_the_film's_valence_edge_eV": 2.92, "share_on_the_guest": 0.74}, "atoms_within_3.6_Å_of_the_guest_xyz": "O 1.24 1.17 0.67; O -1.54 -0.96 -0.50; O -1.58 2.19 -0.34; Hf 2.94 0.13 0.16; Hf -2.64 0.64 -1.34; La 0.84 -2.06 -2.21; La -1.99 -1.48 1.99; O -1.45 0.64 2.80; Hf -2.18 2.13 1.65; La 0.81 3.47 -0.10"}, "cell 2": {"from_its_crystal_eV": 2.4, "film's_bonds_changed": {"broken": {"Hf–O": 1, "La–O": 5}, "made": {"La–O": 6}}, "neighbours_Å": "O 1.80, O 1.80, La 3.13, La 3.37", "guest's_Bader_charge_e": 0.32, "cell's_moment_μB": 2.0, "guest's_Hirshfeld_moment_μB": 2.04, "highest_filled_level": {"over_the_film's_valence_edge_eV": 2.68, "share_on_the_guest": 0.75}, "atoms_within_3.6_Å_of_the_guest_xyz": "O 1.12 1.00 -0.99; O -1.30 -0.55 1.12; Hf -2.48 0.85 0.03; O 1.82 -1.67 1.52; La 2.88 0.14 0.50; O -1.75 1.71 -1.72; La -1.16 -0.34 -2.88; O -1.69 2.14 1.56; O -2.80 -0.91 -1.15; La 0.66 3.17 -0.05; La 1.52 -2.94 -0.63; O 1.95 2.24 1.69; O 1.77 -0.73 -2.98"}}}, "+1": {"mean_from_its_crystal_eV": {"r²SCAN": 1.06, "r²SCAN+rVV10": 0.9, "PBEsol": 1.47}, "mean_from_the_free_atom_eV": {"r²SCAN": -3.57, "r²SCAN+rVV10": -3.99, "PBEsol": -4.19, "HSE06": -2.79, "DD-PBE0": -2.85}, "r²SCAN_lowest_sites": {"cell 1": {"from_its_crystal_eV": 1.27, "the_same_in_VASP_6.6.1_eV": 1.31, "charge_correction_in_that_eV": 0.09, "film's_bonds_changed": "none", "neighbours_Å": "O 1.82, O 1.86, O 1.99", "guest's_Bader_charge_e": 0.77, "cell's_moment_μB": 3.0, "guest's_Hirshfeld_moment_μB": 2.72, "highest_filled_level": {"over_the_film's_valence_edge_eV": 2.25, "share_on_the_guest": 0.78}, "atoms_within_3.6_Å_of_the_guest_xyz": "O -0.36 1.07 -1.43; O -0.37 -0.84 1.62; O 1.98 0.15 -0.11; Hf -0.51 -2.74 0.81; La 0.29 2.90 0.19; La -2.64 0.22 1.25; La 1.75 0.68 -2.53; O -1.06 -2.75 -1.29; O 1.75 -1.73 -2.17; O -3.10 -0.32 -1.05; O -1.00 2.02 2.43; O 1.52 -2.94 0.47; O 1.76 0.16 2.93; Hf 2.92 -1.76 -0.51; Hf -0.17 0.40 3.42; Hf 2.99 0.90 1.52"}, "cell 2": {"from_its_crystal_eV": 0.85, "charge_correction_in_that_eV": 0.03, "film's_bonds_changed": {"broken": {"Hf–O": 2, "La–O": 17}, "made": {"Hf–O": 1, "La–O": 17}}, "neighbours_Å": "O 1.87, O 2.00, O 2.03, La 3.26", "guest's_Bader_charge_e": 0.81, "cell's_moment_μB": 3.0, "guest's_Hirshfeld_moment_μB": 2.92, "highest_filled_level": {"over_the_film's_valence_edge_eV": 2.31, "share_on_the_guest": 0.76}, "atoms_within_3.6_Å_of_the_guest_xyz": "O -1.63 -0.92 0.07; O 1.13 1.07 -1.26; O 0.88 0.34 1.80; Hf -0.73 1.91 -2.04; O 2.79 -1.06 -0.17; O -1.16 0.04 -2.83; O -2.35 2.06 -0.71; Hf 2.49 -0.29 -2.02; Hf 1.12 -1.46 2.69; La -0.93 2.92 1.11; Hf -2.57 -0.96 1.96; O -0.85 -2.03 2.65; La -0.86 -2.39 -2.39; O 1.55 -2.21 -2.23"}}}, "+2": {"mean_from_its_crystal_eV": {"r²SCAN": 0.24, "r²SCAN+rVV10": 0.05, "PBEsol": 0.99}, "mean_from_the_free_atom_eV": {"r²SCAN": -4.39, "r²SCAN+rVV10": -4.83, "PBEsol": -4.67, "HSE06": -4.03, "DD-PBE0": -4.07}, "r²SCAN_lowest_sites": {"cell 1": {"from_its_crystal_eV": 0.32, "the_same_in_VASP_6.6.1_eV": 0.38, "charge_correction_in_that_eV": 0.26, "film's_bonds_changed": {"broken": {"Hf–O": 1, "La–O": 1}, "made": {"La–O": 2}}, "neighbours_Å": "O 1.90, O 1.93, O 2.00, O 2.02, La 2.98", "guest's_Bader_charge_e": 1.3, "cell's_moment_μB": 4.0, "guest's_Hirshfeld_moment_μB": 3.43, "highest_filled_level": {"over_the_film's_valence_edge_eV": 1.91, "share_on_the_guest": 0.74}, "lowest_empty_level": {"over_the_film's_valence_edge_eV": 3.49, "share_on_the_guest": 0.73}, "atoms_within_3.6_Å_of_the_guest_xyz": "O 1.59 1.03 0.15; O -1.90 0.24 0.21; O 0.48 -0.97 1.68; O -0.30 -1.41 -1.42; La -0.67 2.89 0.29; La 1.15 -2.77 -0.19; Hf 2.36 -0.06 1.89; O -0.30 2.44 -2.06; La -2.56 -0.97 -1.92; La 1.17 -0.80 -3.26"}, "cell 2": {"from_its_crystal_eV": 0.15, "charge_correction_in_that_eV": 0.2, "film's_bonds_changed": {"broken": {"Hf–O": 2, "La–O": 18}, "made": {"Hf–O": 1, "La–O": 17}}, "neighbours_Å": "O 1.86, O 1.87, O 1.94, La 3.32", "guest's_Bader_charge_e": 1.24, "cell's_moment_μB": 4.0, "guest's_Hirshfeld_moment_μB": 3.47, "highest_filled_level": {"over_the_film's_valence_edge_eV": 0.92, "share_on_the_guest": 0.78}, "lowest_empty_level": {"over_the_film's_valence_edge_eV": 3.12, "share_on_the_guest": 0.75}, "atoms_within_3.6_Å_of_the_guest_xyz": "O 0.76 0.32 1.67; O -1.65 -0.87 -0.07; O 0.89 0.99 -1.41; O 2.69 -1.00 -0.34; Hf -0.85 1.98 -2.32; Hf 1.03 -1.48 2.60; O -2.34 2.01 -0.91; Hf 2.40 -0.26 -2.21; O -1.26 0.07 -3.03; La -1.04 3.02 0.90; Hf -2.67 -0.94 1.81; O -0.95 -2.02 2.51; O 1.41 -2.14 -2.36; O -2.36 0.99 2.48"}}}, "+3": {"mean_from_its_crystal_eV": {"r²SCAN": 0.6, "r²SCAN+rVV10": 0.39, "PBEsol": 1.26}, "mean_from_the_free_atom_eV": {"r²SCAN": -4.02, "r²SCAN+rVV10": -4.49, "PBEsol": -4.4, "HSE06": -3.79, "DD-PBE0": -3.81}, "r²SCAN_lowest_sites": {"cell 1": {"from_its_crystal_eV": 0.26, "the_same_in_VASP_6.6.1_eV": 0.31, "charge_correction_in_that_eV": 0.59, "film's_bonds_changed": {"broken": {"Hf–O": 1, "La–O": 2}, "made": {"La–O": 2}}, "neighbours_Å": "O 1.82, O 1.84, O 1.88, O 1.90", "guest's_Bader_charge_e": 1.65, "cell's_moment_μB": 5.0, "guest's_Hirshfeld_moment_μB": 3.87, "highest_filled_level": {"over_the_film's_valence_edge_eV": 0.25, "share_on_the_guest": 0.35}, "lowest_empty_level": {"over_the_film's_valence_edge_eV": 2.42, "share_on_the_guest": 0.74}, "atoms_within_3.6_Å_of_the_guest_xyz": "O -1.73 0.57 0.05; O 1.31 1.28 0.18; O 0.67 -0.93 1.49; O -0.10 -1.20 -1.47; Hf 2.51 0.21 1.70; La 1.49 -2.64 -0.41; La -0.44 3.15 0.14; La -2.41 -0.75 -2.14; O -0.10 2.73 -2.24"}, "cell 2": {"from_its_crystal_eV": 0.95, "charge_correction_in_that_eV": 0.64, "film's_bonds_changed": {"broken": {"Hf–O": 1, "La–O": 9}, "made": {"Hf–O": 3, "La–O": 8}}, "neighbours_Å": "O 1.89, O 1.99, O 2.00, O 2.04, O 2.12", "guest's_Bader_charge_e": 1.77, "cell's_moment_μB": 5.0, "guest's_Hirshfeld_moment_μB": 4.02, "highest_filled_level": {"over_the_film's_valence_edge_eV": -0.19, "share_on_the_guest": 0.29}, "lowest_empty_level": {"over_the_film's_valence_edge_eV": 1.8, "share_on_the_guest": 0.78}, "atoms_within_3.6_Å_of_the_guest_xyz": "O -1.59 -0.21 -1.01; O 1.09 -1.46 -0.80; O -0.50 1.16 1.56; O 1.09 1.62 -0.62; O -0.22 -1.57 1.41; La -2.86 0.59 1.10; Hf 0.62 -3.09 0.38; La 2.40 0.05 -2.09; O -2.16 2.32 -0.73; La 0.66 -0.10 3.24; O 0.50 0.82 -3.42"}}}}, "doubts": ["Some of these results are doubtful; see the notes after them."], "notes_on_the_results": {"doubts": ["At charge −1 in cell 1, in HSE06 and DD-PBE0, much of the spin lies in the film, away from the guest.", "At charge 0 in cell 2, the film ends 0.08 eV lower in r²SCAN once the guest is taken out again, and that gain isn't counted.", "At charge +3 in cell 2, the film ends 0.08 eV lower in r²SCAN once the guest is taken out again, and that gain isn't counted."]}, "run_times": ["relaxations with a learned potential, and not DFT, 20 runs (111 atoms): 3 to 19 s each on one shared H100.", "relaxations at each charge, in r²SCAN at the searches' cutoff, in our DFT code, 2 runs (111 atoms): 451 to 578 s each on one H100.", "relaxations at each charge, in r²SCAN at the searches' cutoff, in our DFT code, 10 runs (111 atoms): 2,471 to 4,545 s each on 4 vCPUs (AMD EPYC 9755).", "single points in r²SCAN, then r²SCAN+rVV10, then PBEsol, with the search for lower states, in our DFT code, 12 runs (110 to 111 atoms): 383 to 1,075 s each on 8 vCPUs (AMD EPYC 9755, Intel Xeon).", "single points in HSE06, then DD-PBE0, with the search for lower states, in our DFT code, 12 runs (110 to 111 atoms): 18 to 74 s each on one H100.", "relaxations of the film with the guest taken out, in r²SCAN at the searches' cutoff, in our DFT code, 5 runs (110 atoms): 439 to 1,191 s each on 4 vCPUs (AMD EPYC 9755).", "single points in r²SCAN, with the search for lower states, in our DFT code, 5 runs (110 atoms): 257 to 534 s each on 8 vCPUs (AMD EPYC 9755).", "the free atom in r²SCAN, in our DFT code (1 atoms): 56 s on 8 vCPUs (AMD EPYC).", "the free atom in r²SCAN+rVV10, in our DFT code (1 atoms): 90 s on 8 vCPUs (AMD EPYC).", "the free atom in PBEsol, in our DFT code (1 atoms): 75 s on 8 vCPUs (AMD EPYC).", "the free atom in HSE06, in our DFT code (1 atoms): 60 s on 8 vCPUs (AMD EPYC).", "the free atom in DD-PBE0, in our DFT code (1 atoms): 253 s on 8 vCPUs (Intel Xeon).", "the guest's own crystal, relaxed in r²SCAN, in our DFT code (1 atoms): 8 s on 8 vCPUs (AMD EPYC).", "the guest's own crystal, relaxed in r²SCAN+rVV10, in our DFT code (1 atoms): 10 s on 8 vCPUs (AMD EPYC).", "the guest's own crystal, relaxed in PBEsol, in our DFT code (1 atoms): 7 s on 8 vCPUs (AMD EPYC)."]}